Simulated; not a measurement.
{"formula": "Sr8Fe8O23", "space_group": "I4/mmm", "property": "magnetic ground state among collinear orders", "method": {"name": "r²SCAN+U (U = 2.5 eV on Fe)", "program": "dft", "known_error": "On oxides and halides with a U in our tests, it told rightly whether a magnet has a net moment or is an antiferromagnet in 158 of 184, missed measured ordered moments by 0.3 μB on average, and gave an order to 10 of 11 that really have none. Its competing phases and elements may have used one too. Put on one zero, their energies agreed within 0.13 meV per atom in nine of ten, but about one magnetic run in fifty ended in another state."}, "notes": ["The moments are spins alone, and a site's is that within a sphere whose radius is about 0.4 of its atom's shortest bond.", "A label such as Fe1 counts that element's sites, in the structure's order.", "The polarisation is averaged over about 0.1 eV."], "caution": "Some of these results are doubtful; see the notes after them.", "structure": {"cell": {"a": 10.93, "c": 7.701}, "sites": [["Sr", "8i", 0.2516, 0, 0], ["Sr", "8j", 0.2416, 0.5, 0], ["Fe", "4d", 0, 0.5, 0.25], ["Fe", "4e", 0, 0, 0.2453], ["Fe", "8f", 0.25, 0.25, 0.25], ["O", "2a", 0, 0, 0], ["O", "4c", 0, 0.5, 0], ["O", "8h", 0.2382, 0.2382, 0], ["O", "16k", 0.1241, 0.6241, 0.25], ["O", "16m", 0.119, 0.119, 0.2791]], "relaxed_in": "r²SCAN+U (U = 2.5 eV on Fe)", "starting_structure": "a measured one from the Crystallography Open Database"}, "values": {"magnetic_order": "ferrimagnetic", "kind_of_order_is_decided_in_this_method": false, "net_moment_μB_per_formula_unit": 26.0, "magnetisation_T": 0.66, "site_moments_μB": {"Fe1": 3.46, "Fe2": [3.34, -3.03], "Fe3": 3.71, "O2": 0.07, "O3": 0.11, "O4": 0.08, "O5": [0.11, 0.03]}, "spin_polarisation_at_fermi_level_percent": 100, "whole_band_gap_of_the_insulating_spin_eV": 0.82, "list_of_orders": [{"order": "the ground state's order (spins opposed in all of the Fe2–Fe2 pairs at 3.80 Å, none of the Fe1–Fe1 pairs at 3.85 Å, none of the Fe1–Fe3 pairs at 3.87 Å and half of the Fe2–Fe3 pairs at 3.87 Å)", "energy_meV_per_magnetic_atom": -15.3}, {"order": "parallel spins", "energy_meV_per_magnetic_atom": 0}, {"order": "spins opposed in all of the Fe2–Fe2 pairs at 3.80 Å, all of the Fe1–Fe1 pairs at 3.85 Å, none of the Fe1–Fe3 pairs at 3.87 Å and none of the Fe2–Fe3 pairs at 3.87 Å", "energy_meV_per_magnetic_atom": 13.1}, {"order": "spins opposed in all of the Fe2–Fe2 pairs at 3.80 Å, all of the Fe1–Fe1 pairs at 3.85 Å, all of the Fe1–Fe3 pairs at 3.87 Å and all of the Fe2–Fe3 pairs at 3.87 Å", "energy_meV_per_magnetic_atom": 197}]}, "measured": ["The measured magnetic order is antiferromagnetic, at low temperature (quoted by Vidya et al., Physical Review B, 2006).", "A real order can be non-collinear, or repeat over a longer distance than any of the few arrangements that are calculated."], "ground_state": {"method": "r²SCAN+U", "program": "dft", "energy_above_hull_meV_per_atom": 2}, "notes_on_the_results": {"notes": ["By their coarse meshes of k-points, the list's energies can be several meV off.", "The magnetic order is undecided, since the states that were compared may fill their orbitals differently. The values are for the one that ends lowest. Spins are opposed in all of the Fe2–Fe2 pairs at 3.78 Å and in none of the Fe1–Fe1 pairs at 3.85 Å. The pairs that O bridges at over 140° are Fe–O–Fe at 3.78 Å (180°), all opposed; and Fe–O–Fe at 3.86 Å (166 to 180°), 2/11 opposed.", "This is the lowest state found from 14 collinear starts. The list's distances and energies, per Fe, are from rougher runs with fewer k-points, on the structure relaxed from parallel spins. With the two compared states relaxed and with the full k-points, this state lies 20 meV per Fe below parallel spins. The list leaves out further states, from +29 up.", "This order drops a symmetry axis through the Fe ions, whose partly filled d level can then take a filling of its orbitals that parallel spins may have missed. So its difference from parallel spins may not be a coupling of the spins, and the order is in doubt.", "The Fe ions lie on a symmetry axis and, by a rough count from the net moment, may have their d level partly filled, and no run started from a Jahn–Teller distortion that alternates from ion to ion. So r²SCAN+U could have missed a gap that needs such a distortion, or an order of the orbitals or charges.", "In its magnetic order, a distortion shifts atoms by up to 0.02 Å, which is averaged out in the structure that is given. Before that averaging, Fe3 has 6 O at 1.93 to 2.05 Å.", "The electrons with a U may settle in several states, and this is the lowest that a search found in this cell.", "It is a half-metal, with its gap in the minority spin.", "The crystal comes out as a metal with its U, which suits insulators: a U favours moments, and an order of charges or orbitals that would open a gap can be missed."]}}